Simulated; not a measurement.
{"formula": "V2O5", "space_group": "Cmcm", "property": "Seebeck coefficient against doping and temperature", "of": {"carriers": "holes"}, "method": {"name": "Boltzmann equation at a constant relaxation time, on r²SCAN's bands with spin–orbit coupling and without rVV10", "program": "The DFT code and BoltzTraP2 26.3.1", "known_error": "In our only tests with gaps over 1 eV in r²SCAN, on three oxides and TiCoSb, whose gaps reach 2.2 eV, it fell short of all 14 measured coefficients, typically by a third. Our checks add no k-points between the lines that a note describes, so a value can occasionally be off by several times what they show, above all where many bands cross near an edge, as in a supercell."}, "notes": ["Each mass is that of one parabolic band with as many holes and the same conductivity or Seebeck coefficient.", "The values without an axis are for grains of all orientations side by side.", "While one sign of carrier conducts, the coefficient depends on how the relaxation time changes with energy, and not on its length. The second set of values has scattering in proportion to the density of states, which in doped crystals missed measurements by more, nearly always falling short, and sometimes had the wrong sign.", "Doping only moves the Fermi level in the static crystal's bands, which is crude at 10²¹ per cm³. Phonon drag and polarons are left out, and whether the crystal can be so doped or so heated isn't calculated.", "The remaining notes are on the crystal's structure and ground state.", "In our tests on thirteen oxides of pentavalent V, the gap in r²SCAN was from 13% narrower than the measured one to 30% wider, and more often wider."], "caution": "Some of these results are doubtful; see the notes after them.", "structure": {"cell": {"a": 3.529, "b": 9.737, "c": 11.371}, "sites": [["V", "8f", 0, 0.2031, 0.1047], ["O", "4c", 0, 0.2706, 0.25], ["O", "8f", 0, 0.0433, 0.1197], ["O", "8f", 0, 0.2506, 0.5682]], "relaxed_in": "r²SCAN+rVV10", "starting_structure": "a calculated one from the Alexandria database"}, "values": {"net_doping_per_cm3": [1e+18, 1e+19, 1e+20, 1e+21], "seebeck_coefficient_microvolt_per_K": {"300 K": [812, 613, 415, 216], "600 K": [853, 655, 456, 256], "900 K": [880, 682, 483, 284]}, "seebeck_coefficient_with_scattering_by_density_of_states_microvolt_per_K": {"300 K": [818, 619, 421, 229], "600 K": [868, 669, 471, 272], "900 K": [887, 688, 490, 290]}, "seebeck_coefficient_by_axis_microvolt_per_K": {"a": {"300 K": [834, 635, 437, 239], "600 K": [875, 676, 478, 278], "900 K": [895, 696, 498, 298]}, "b": {"300 K": [757, 559, 360, 157], "600 K": [829, 631, 433, 238], "900 K": [907, 708, 510, 318]}, "c": {"300 K": [null, null, null, null], "600 K": [null, null, null, null], "900 K": [861, 662, 464, 264]}}, "conductivity_over_relaxation_time_1e18_per_ohm_m_s": {"300 K": [0.0052, 0.052, 0.51, 4.9], "600 K": [0.0041, 0.041, 0.41, 4.0], "900 K": [0.0035, 0.035, 0.35, 3.4]}, "conductivity_over_relaxation_time_by_axis_1e18_per_ohm_m_s": {"a": {"300 K": [0.0059, 0.059, 0.59, 5.9], "600 K": [0.0057, 0.057, 0.57, 5.7], "900 K": [0.0053, 0.053, 0.53, 5.3]}, "b": {"300 K": [0.00096, 0.0096, 0.094, 0.8], "600 K": [0.00053, 0.0053, 0.053, 0.48], "900 K": [0.00045, 0.0045, 0.045, 0.44]}, "c": {"300 K": [null, null, null, null], "600 K": [null, null, null, null], "900 K": [0.0048, 0.048, 0.48, 4.6]}}, "fermi_level_below_the_valence_band_top_eV": {"300 K": [-0.19, -0.13, -0.07, -0.01], "600 K": [-0.43, -0.31, -0.19, -0.06], "900 K": [-0.67, -0.49, -0.31, -0.13]}, "conductivity_mass_in_electron_masses": {"300 K": [5.5, 5.5, 5.5, 5.7], "600 K": [6.8, 6.8, 6.9, 7.0], "900 K": [8.0, 8.0, 8.0, 8.2]}, "seebeck_mass_in_electron_masses": {"300 K": [12, 12, 12, 11], "600 K": [8.1, 8.1, 8.1, 7.7], "900 K": [6.6, 6.6, 6.6, 6.4]}, "highest_power_factor_over_relaxation_time_1e10_W_per_m_K2_s": {"300 K": 23, "600 K": 26, "900 K": 28}, "doping_at_that_power_factor_per_cm3": {"300 K": 1e+21, "600 K": 1e+21, "900 K": 1e+21}, "seebeck_coefficient_at_that_power_factor_microvolt_per_K": {"300 K": 216, "600 K": 256, "900 K": 284}, "gap_of_these_bands_eV": 2.49}, "ground_state": {"method": "r²SCAN+rVV10", "program": "dft", "energy_above_hull_meV_per_atom": 58, "magnetic_order": "none"}, "notes_on_the_results": {"notes": ["The holes are so heavy that they may hop rather than move in bands, which the calculation assumes.", "The bands have a gap of 2.49 eV, against a gap of 2.49 eV without spin–orbit coupling.", "Within 0.3 eV of their top, the valence bands have maxima at a point near k = (0.39, 0, 0.33) (4 valleys), at a point near k = (0.34, 0.99, 0.33) (2 valleys), at a point near k = (0.35, 1, 0.5) (2 valleys, 0.02 eV lower), at a point near k = (0.24, 0.24, 0) (4 valleys, 0.22 eV lower) and further off at other points. Here k is in the reciprocal axes of the conventional cell. Valleys with a barrier of under 15 meV between them count as one. Where two bands cross, the interpolation can make the crossing look like a valley.", "The sums count the calculated bands' states within 1.2 eV of the band edges, with BoltzTraP2's limit on the Fermi function's argument (fd._FD_XMAX) set to 60. For the second set, our script finds the mean squared velocity at each energy in bins of 0.005 meV, on up to eight randomly shifted k-meshes.", "BoltzTraP2 interpolated the bands from 963 k-points that symmetry leaves distinct, and misses further points near the edges by about 1 meV. The crystal's lattice planes lie up to 11.4 Å apart, so each k-point near a band edge was put on a line of 16 across the zone, at right angles to those planes. As a check, the sums were repeated with lines of half as many, and with a Fourier series that is smoother from one line to the next, each time with other random shifts. That changes the given tables of Seebeck coefficients and conductivities by 5% or less, with a coefficient's size taken as at least 86 μV/K and at most 500. Any that it changes by over 5%, or doesn't give, is null, as is an axis's coefficient wherever its conductivity is. So is any mass or power factor that rests on one, or itself changes by over 10%, or whose best doping isn't settled.", "The highest power factor is sought among the dopings of 10¹⁷ to 10²¹ per cm³ that give the coefficient the carriers' own sign, and leave the Fermi level within 0.5 eV of the gap. At 300, 600 and 900 K it is still rising at one of those limits.", "The remaining notes are on the crystal's structure and ground state.", "The crystal lies 58 meV per atom above another structure of this formula, one from our own calculations in space group P4/n.", "Another structure of this formula, a measured one (COD 2020756) in space group Pmmn, lies 44 meV per atom below the crystal."]}, "run_times": {"this_property": ["r²SCAN single point, 2 runs (14 atoms): 4 s (48 k-points) and 14 s (192 k-points) on 4 vCPUs (AMD EPYC).", "r²SCAN single point with band energies, 4 runs (14 atoms, 48 k-points): from 6 s (bands at 10 k-points) to 15 s (bands at 77 k-points) on 4 vCPUs (AMD EPYC), summing to 40 s.", "r²SCAN+SOC single point with band energies, 2 runs (14 atoms, 48 k-points): 13 s (bands at 50 k-points) and 33 s (bands at 195 k-points) on 16 vCPUs (AMD EPYC).", "r²SCAN+SOC single point with band energies, 4 runs (14 atoms, 48 k-points, bands at 191 k-points): 37 to 71 s each on 16 vCPUs (Intel Xeon), summing to 3.3 min.", "BoltzTraP2, band interpolation and Boltzmann transport, 3 runs (14 atoms, 16 bands): from 35 s (535 irreducible k-points) to 49 s (963 irreducible k-points) on 4 vCPUs (AMD EPYC), summing to 2.1 min.", "BoltzTraP2, band interpolation and search for valleys (14 atoms, 16 bands, 205 irreducible k-points): 3 s on 4 vCPUs (AMD EPYC).", "Together these used 78 vCPU-minutes."]}}